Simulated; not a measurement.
{"formula": "MgMnAs2O7", "space_group": "P2_1/c", "property": "refractive index and optical absorption", "method": {"name": "r²SCAN+U by independent particles, moved to HSE06's gap, without excitons, local fields, phonons or spin–orbit coupling", "program": "dft", "known_error": "We have no test on magnets, and in our tests on 54 other crystals with direct gaps over 1.2 eV, it missed the refractive index measured below the gap by 3% on average."}, "notes": ["In a magnet one shift for all transitions is crude, and those within an ion's own shell, which colour many such crystals, are missing.", "The onsets share the error of HSE06's gap. In our tests on eight chalcogenides of divalent manganese, HSE06 missed the measured gap by 0.3 eV on average, and was about 1 eV too narrow in the one oxide.", "The remaining notes are on the crystal's structure and ground state.", "In our tests on oxides of divalent Mn or Ni, the gap in r²SCAN with a U was mostly too narrow, by up to 1.8 eV.", "r²SCAN+U can choose the wrong magnetic order, or give one to a crystal that really has none."], "values": {"refractive_index_at_long_wavelengths": 1.76, "electronic_permittivity": 3.1, "refractive_index_at_589_nm": 1.78, "refractive_index_at_589_nm_by_polarisation": {"at 57° from a": 1.77, "at 30° from c": 1.79, "along b": 1.8}, "birefringence_at_long_wavelengths": 0.027, "birefringence_at_589_nm": 0.027, "abbe_number": 44, "onset_of_direct_absorption_at_1_per_μm_eV": 4.74, "onset_above_band_gap_eV": 1.1, "onset_of_direct_absorption_at_10_per_μm_eV": 5.98, "direct_absorption_at_589_nm_per_μm": 0, "efficiency_of_an_ideal_solar_cell_0.5_μm_thick_by_direct_absorption_percent": 0.0}, "structure": {"cell": {"a": 7.269, "b": 8.67, "c": 9.561, "beta": 116.77}, "sites": [["Mg", "4e", 0.2413, 0.0632, 0.122], ["Mn", "4e", 0.2587, 0.0556, 0.6253], ["As", "4e", 0.0225, 0.7387, 0.7151], ["As", "4e", 0.4793, 0.7449, 0.0393], ["O", "4e", 0.0048, 0.5814, 0.6087], ["O", "4e", 0.0354, 0.5985, 0.126], ["O", "4e", 0.1462, 0.2472, 0.71], ["O", "4e", 0.2486, 0.6964, 0.8807], ["O", "4e", 0.3561, 0.2461, 0.0393], ["O", "4e", 0.4571, 0.5921, 0.6226], ["O", "4e", 0.4933, 0.0876, 0.3507]], "relaxed_in": "r²SCAN+U (U = 1.7 eV on Mn)", "starting_structure": "a calculated one from the Alexandria database"}, "ground_state": {"method": "r²SCAN+U", "program": "dft", "energy_above_hull_meV_per_atom": 0, "magnetic_order": "antiferromagnetic"}, "notes_on_the_results": {"notes": ["Every transition is moved up by 1.07 eV, which makes the least direct gap 3.67 eV, as in HSE06. The band gap in HSE06 is 3.65 eV, and without phonons nothing is absorbed between the two.", "The transition across r²SCAN+U's least direct gap, at Γ, is forbidden or nearly so: its Kane energy 2|p|²/m is under 0.01 eV. The first transition at that point whose mean Kane energy is 1 eV or more lies 1.60 eV higher.", "Direct absorption that is under 1 per μm, but can still matter in a thick piece, begins at the least direct gap of 3.67 eV.", "Some polarisation reaches 1 per μm at 4.66 eV, and at 5.03 eV all of them do, a spread of 0.37 eV. The first polarisation lies perpendicular to the bc plane and the last nearly perpendicular to the ab plane, 58° apart.", "Up to 11 eV, the mean ε₂, smoothed by 0.1 eV, has a peak of 2.5 at 9.2 eV."]}, "run_times": {"this_property": ["HSE06 single point with band energies (44 atoms, 20 k-points, bands at 7 k-points, spin-polarised): 96 s on 32 vCPUs (AMD EPYC).", "r²SCAN+U single point with independent-particle optics (44 atoms, 72 k-points, 36-point k-mesh for the optics, 335 bands, k·p interpolation between the k-points, spin-polarised): 3.4 min on 16 vCPUs (Intel Xeon).", "r²SCAN+U single point with independent-particle optics (44 atoms, 72 k-points, 1 k-point for the optics, 86 empty bands, spin-polarised): 3.2 min on 16 vCPUs (Intel Xeon).", "Together these used 2.6 vCPU-hours."]}}